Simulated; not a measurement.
{"formula": "Ba2AmOsO6", "space_group": "Fm-3m", "property": "orbital make-up of the electronic states", "method": {"name": "r²SCAN, with Löwdin's projections of the states", "program": "our DFT code", "known_error": "In our tests on 61 crystals, our DFT code and VASP agreed within 0.05 eV on a centre and 1 point on a share nine times in ten, but another choice of orbitals often changes a share by 10 to 60% of itself, and typically moves a centre by 0.1 eV, or by 0.3 for an early metal's d and 0.7 for a metal's p."}, "notes": ["Our DFT code projects the states on free atoms' orbitals, made orthogonal by Löwdin's method, and our own script averages over energy, so counts and shares are approximate.", "A shell's centre is the mean energy of the middle 80% of its filled states, over all its element's atoms, and its marks are the means around their 10% and 90% points. Its count includes its share of the bonds, so a formally empty shell has one too.", "What a shell has below the lowest energy that is counted, as in the 2s bands of N, O and F, is left out, so its count can be short.", "Energies are from the Fermi level, and states are counted down to −12 eV, or −17 for Ba 5p. A shell may have gaps between its marks, so its centre is a mean and needn't be a level. Weight in a distant band can pull a mark far out, and the centre too.", "In reality the 5f states of Am are much changed by spin–orbit coupling and by correlation, which are left out, so their figures are only a rough guide.", "Densities of states are of both spins, and are converged to about 5%, except beside narrow peaks and in dips. Those at the Fermi level are averaged over about 0.1 eV, so beside a steep edge they take in its tail.", "The rest of the states lies in shells that aren't named, such as most elements' outer s, or in no orbital, as between the atoms. Most metals' empty p shells aren't projected on, so their neighbours' counts and shares take in part of that weight.", "The empty d shell of Ba is projected on for the shares, and not for the counts.", "The d shells of Ba and Am are wide enough to take in part of the neighbours' states, so their weight in the filled states and at the Fermi level can be too high.", "These states are calculated without spin–orbit coupling, which would split Ba 5p and Os 5d.", "The remaining notes are on the crystal's structure and ground state.", "Nearly all the compounds of Am from which the hull is built are copies of like elements' compounds, so a missing competing phase is likelier than usual.", "A partly filled 5f shell has several states in r²SCAN, and a calculation can end in one that is up to 0.1 eV per atom above the lowest, with another gap and another ranking of the magnetic orders. In our tests against measurement, r²SCAN bound trivalent americium too weakly, by about 0.8 eV for each Am atom, and tetravalent by 0.4. So it can make americium divalent where it really isn't.", "The ground state's moments on americium are the spins alone, without the orbital moments that spin–orbit coupling brings. In trivalent americium, the usual kind, the orbital moment cancels the spin, so americium may really have no moment.", "r²SCAN puts the filled 5f levels of americium too high and the empty ones too low, which can close a gap, and then makes its magnetic order unreliable.", "Without a U, r²SCAN can turn an insulating oxide or halide with moments into a metal.", "The magnetic orders were compared without spin–orbit coupling, which is strong on Os, and can change which is lowest.", "r²SCAN can give a metal moments that are too large, or that the real one lacks, and can choose the wrong order."], "caution": "The crystal's structure or ground state is in some doubt; see the notes after the results.", "values": {"filled_shells": {"Ba 5p": {"electrons_per_atom": 5.9, "centre_eV": -13.13, "lower_mark_eV": -13.3, "upper_mark_eV": -12.5}, "Am 6d": {"electrons_per_atom": 1.4, "centre_eV": -4.6, "lower_mark_eV": -6.9, "upper_mark_eV": -2.3}, "Am 5f": {"electrons_per_atom": 6.2, "centre_eV": -1.16, "lower_mark_eV": -3.8, "upper_mark_eV": -0.2}, "Os 5d": {"electrons_per_atom": 5.3, "centre_eV": -4.7, "lower_mark_eV": -7.0, "upper_mark_eV": -0.8}, "O 2p": {"electrons_per_atom": 4.9, "centre_eV": -4.24, "lower_mark_eV": -6.6, "upper_mark_eV": -2.4}}, "states_at_the_fermi_level_per_eV_per_atom": 0.081, "mean_states_per_eV_per_atom_in_ranges_from_the_fermi_level": {"−1.5 to 0 eV": 0.59, "−0.3 to 0 eV": 0.41, "0 to 0.3 eV": 0.28, "0 to 1.5 eV": 0.27}, "shares_at_the_fermi_level_percent": {"Am 5f": 53, "Os 5d": 23, "O 2p": 14, "Am 6d": 5, "Ba 5d": 2, "the rest": 2}, "states_at_the_fermi_level_per_eV_per_atom_of_its_element": {"Ba 5d": 0.009, "Am 6d": 0.043, "Am 5f": 0.43, "Os 5d": 0.19, "O 2p": 0.019}}, "structure": {"cell": {"a": 8.467}, "sites": [["Ba", "8c", 0.25, 0.25, 0.25], ["Am", "4a", 0, 0, 0], ["Os", "4b", 0.5, 0.5, 0.5], ["O", "24e", 0.267, 0, 0]], "relaxed_in": "r²SCAN", "starting_structure": "a guess, made by putting other elements into another crystal's structure, with its cell estimated from like compounds, by learned potentials and a fit to DFT's volumes"}, "ground_state": {"method": "r²SCAN", "program": "our DFT code", "energy_above_hull_meV_per_atom": 0, "magnetic_order": "ferrimagnetic"}, "notes_on_the_results": {"notes": ["Within 1.5 eV of the Fermi level the density of states, per eV and atom and averaged over about 0.1 eV, is highest (1.04) at −1.30 eV. It stays above half of that from −1.43 to −0.58 eV. Within 1.5 eV of the Fermi level it is lowest (0.000) at the upper end of that range.", "The remaining notes are on the crystal's structure and ground state.", "A distortion to a lower symmetry strains the crystal by up to 1.1% and shifts atoms by up to 0.02 Å, which is averaged out in the structure that is given.", "Spin–orbit coupling takes the ground state's density of states at the Fermi level from 0.08 to 0.12 per eV per atom."]}, "run_times": {"this_property": ["Our DFT code, r²SCAN single point with density of states, 2 runs (10 atoms, 8×8×8 k-mesh, 16×16×16 k-mesh for the density of states, spin-polarised): 72 to 86 s each on 16 vCPUs (Intel Xeon).", "Of these, the runs added for the analysis of the shells (methods run: r²SCAN) used 23 vCPU-minutes.", "Of these, the runs added for the analysis of the Fermi level (methods run: r²SCAN) used 19 vCPU-minutes.", "A calculation may also rest on runs that weren't added for it."]}}